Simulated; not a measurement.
{"formula": "CoPaNpS4", "space_group": "P-1", "property": "effective masses", "method": {"name": "r²SCAN without spin–orbit coupling or phonons, as the bare bands' conductivity masses, averaged over each edge's carriers at 300 K", "program": "The DFT code and BoltzTraP2 26.3.1", "known_error": "We have no test on magnets or on bands as narrow as its electrons', whose masses depend strongly on the functional, and whose real carriers often hop as small polarons."}, "notes": ["A carrier's mass is the harmonic mean over directions.", "The distance to the next band is the least at one k-point, among the states within 0.1 eV of the edge.", "The moments are held in their order, which a real crystal may have lost at 300 K. Another order, even of nearly the same energy, can halve or double a heavy mass.", "In reality an actinide's 5f bands are much changed by spin–orbit coupling and by correlation, which are left out, so the figures for any edge that is made of them are only a rough guide.", "Coordinates of k are in the reciprocal axes of the conventional cell.", "The remaining notes are on the crystal's structure and ground state.", "Few compounds of Pa have been made, so a missing competing phase is likelier than usual.", "A partly filled 5f shell has several states in r²SCAN, and a calculation can end in one that is up to 0.1 eV per atom above the lowest, with another gap and another ranking of the magnetic orders. An order of the 5f electrons can distort a crystal far more here than it really does: in our tests it strained a cubic one by 3.5%.", "The ground state's moments on protactinium and neptunium are the spins alone, without the orbital moments that spin–orbit coupling brings. The real moments on protactinium and neptunium, and their order, may be quite different, or they may vanish.", "r²SCAN puts the filled 5f levels of protactinium and neptunium too high and the empty ones too low, so the real gap may be much wider than r²SCAN's.", "r²SCAN can choose the wrong magnetic order, or give one to a crystal that really has none.", "r²SCAN puts the magnetic metals Cr, Fe and Co too low in energy beside many of their compounds, so this crystal's energy above the hull may be too high."], "caution": "Some of these results are doubtful; see the notes after them.", "values": {"electron_mass_mₑ": 4.8, "electron_masses_by_direction_mₑ": {"at 6° from c": 2.7, "at 26° from a": 4.6, "at 18° from the normal to the ac plane": 27}, "electron_density_of_states_mass_mₑ": 7.9, "effective_density_of_conduction_states_at_300_K_per_cm3": 5.6e+20, "conduction_bottom_at": "Γ", "distance_to_the_next_conduction_band_of_its_spin_eV": 0.05, "hole_mass_mₑ": 1.2, "hole_masses_by_direction_mₑ": {"at 15° from the normal to the bc plane": 0.66, "at 8° from c": 1.4, "at 5° from the normal to the ac plane": 3.6}, "hole_density_of_states_mass_mₑ": 1.3, "effective_density_of_valence_states_at_300_K_per_cm3": 3.7e+19, "valence_top_at": "zone-boundary point k = (0, 0.5, 0)", "distance_to_the_next_valence_band_of_its_spin_eV": 0.55}, "structure": {"cell": {"a": 6.539, "b": 6.541, "c": 7.486, "alpha": 90.23, "beta": 105.99, "gamma": 101.4}, "sites": [["Co", "2i", 0.2393, 0.247, 0.1823], ["Pa", "2i", 0.283, 0.6902, 0.9467], ["Np", "2i", 0.2733, 0.6921, 0.4416], ["S", "2i", 0.0305, 0.2692, 0.3706], ["S", "2i", 0.0395, 0.2815, 0.8891], ["S", "2i", 0.4727, 0.0198, 0.232], ["S", "2i", 0.4753, 0.4718, 0.7464]], "relaxed_in": "r²SCAN", "starting_structure": "a calculated one from the Alexandria database"}, "ground_state": {"method": "r²SCAN", "program": "dft", "energy_above_hull_meV_per_atom": 78, "magnetic_order": "antiferromagnetic"}, "notes_on_the_results": {"notes": ["HSE06 puts the conduction bottom at zone-boundary point k = (0.5, 0, 0), so the electrons' masses may differ from these.", "The gap of these bands, 0.25 eV, is well under HSE06's, 0.92, so their edges may be other states than the real ones, or have other shapes.", "The real crystal may be a metal, without these band edges.", "The remaining notes are on the crystal's structure and ground state.", "The crystal's relaxation began in space group P2_1/m with 14 atoms in the primitive cell, and didn't keep that symmetry."]}, "run_times": {"this_property": ["r²SCAN single point with band energies, 5 runs (14 atoms, 144 k-points, spin-polarised): from 7.0 min (bands at 101 k-points) to 12 min (bands at 320 k-points) on 16 vCPUs (Intel Xeon), summing to 46 min.", "BoltzTraP2, band interpolation and Boltzmann transport (14 atoms, 14 bands, 625 irreducible k-points): 16 s on 4 vCPUs (AMD EPYC).", "Together these used 12 vCPU-hours."]}}